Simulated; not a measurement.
{"formula": "GaGeBr", "space_group": "Cmcm", "property": "Bader charges", "method": {"name": "r²SCAN+rVV10, with Bader's analysis of the density", "program": "our DFT code", "known_error": "In our tests on over 100 crystals, our DFT code's and VASP's mean charges of an element differed by 0.01 e in the median, and by about 0.3 e at most, in perchlorates, where our DFT code's match a calculation with all the electrons."}, "notes": ["A Bader charge is not an oxidation state: in a salt it's usually smaller, and in an alloy it also counts how the atoms share the space.", "Our own script averages the atoms' charges, and gives any maximum of the density on a bond between two like atoms of a non-metal or metalloid to those atoms."], "caution": "The crystal's structure or ground state is in some doubt; see the notes after the results.", "values": {"mean_charges_e": {"Ga": 0.72, "Ge": -0.2, "Br": -0.52}, "mean_basin_volumes_Å3": {"Ga": 18.1, "Ge": 24.5, "Br": 36.9}}, "structure": {"cell": {"a": 4.248, "b": 19.35, "c": 3.869}, "sites": [["Ga", "4c", 0, 0.099, 0.25], ["Ge", "4c", 0, 0.5383, 0.25], ["Br", "4c", 0, 0.8162, 0.25]], "relaxed_in": "r²SCAN+rVV10", "starting_structure": "a calculated one from the Alexandria database"}, "ground_state": {"method": "r²SCAN+rVV10", "program": "our DFT code", "energy_above_hull_meV_per_atom": 0, "magnetic_order": "none"}, "notes_on_the_results": {"notes": ["The remaining notes are on the crystal's structure and ground state.", "At its size, the gap in r²SCAN+rVV10 is typically 20 to 40% too narrow, by our tests, and can be under half the real one."]}, "run_times": {"this_property": ["Our DFT code, r²SCAN+rVV10 single point with Bader charges (6 atoms, 270 k-points): 16 s on 4 vCPUs (Intel Xeon)."]}}